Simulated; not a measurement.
{"material": "amorphous As₄₃Se₅₇", "family": "selector and phase-change alloys", "design": {"base": "As", "second": "Se", "second_percent": 57, "third": null, "third_percent": 0, "fourth": null, "fourth_percent": 0}, "nominal_atomic_percent": {"As": 43.0, "Se": 57.0}, "method": "One cell of this glass, which learned potentials quenched from the melt and DFT then relaxed. One cell's values scatter about the glass's. The melts were cooled under a load, which was chosen to bring six trial glasses near their measured densities. So fast a quench leaves more disorder than a real glass has, and the composition may really crystallise or unmix. VASP then calculated the cells in r²SCAN+rVV10 at one k-point, without spin. A cell counts as relaxed if no force is over 0.15 eV/Å. A learned potential proposes how the ions follow a strain or a field, and directions in which it slides are pinned. That can leave one cell's modulus a fifth too high. The moduli are Voigt's averages, an upper bound. Neighbours are counted within 0.4 Å of the sum of their covalent radii but not across four-membered rings, and their means are over the atoms. The mean bond length averages each kind of bond's median. The formation energy is from the elements' crystals and molecules, whose runs had their own cutoff and k-meshes, with no correction. The electrons' responses are plain r²SCAN's. The spectrum is of independent electrons on a finer mesh, with the empty bands raised by HSE06's shift. Tauc's line is fitted where α is 100,000 to 400,000 per cm. The index is at 1550 nm, from that spectrum alone. The index leaves out the defects' absorption, below the Tauc gap or under 0.25 eV in r²SCAN. A nearly gapless cell's index can be a fifth from the others'.", "check_against_measurements": {"summary": "Against measurements on chalcogenide films and glasses, this method's mean error, and its root-mean-square error in a change, were: density 3% low and 4% (32 cases, and 1 with no value); Young's modulus 14% low and 20% (32 cases); index 7% high and 11% (18 cases); dielectric constant κ 4% high and 24% (8 cases, and 2 with no value); Tauc gap 22% low and 29% (27 cases). Over amorphous materials of all sorts, they were 1% high and 2% for 50 bond lengths, and 1% high and 13% for 53 coordination numbers. Between like materials the Tauc gap did no better than predicting no change. There were too few cases to judge dielectric constant κ. No formation energy or thermal conductivity was compared.", "properties": {"density": {"bar": "met", "least_change_taken_as_resolved": "10%"}, "Young's modulus": {"bar": "missed, with an error in a change of 20%, against a bar of 13% and 44% for predicting no change", "least_change_taken_as_resolved": "22%"}, "refractive index": {"bar": "missed, with an error in a change of 11%, against a bar of 3.5% and 22% for predicting no change", "least_change_taken_as_resolved": "13%"}, "mean bond length": {"bar": "missed, with an error in a change of 2.7% among films, against a bar of 2% and 22% for predicting no change", "least_change_taken_as_resolved": "4%"}, "mean coordination number": {"bar": "missed, with an error in a change of 13% (15% among films), against a bar of 10% and 69% for predicting no change", "least_change_taken_as_resolved": "17%"}}, "failed": {"Tauc gap, between like materials": "an error in a change of 29%, against a bar of 9% and 24% for predicting no change"}}, "atoms_in_the_cell": {"As": 44, "Se": 58}, "density_g_per_cm3": 4.395, "youngs_modulus_gpa": 14.864, "mean_coordination": 2.431, "mean_bond_length_angstrom": 2.429, "formation_energy_ev_per_atom": -0.033, "bulk_modulus_gpa": 14.815, "shear_modulus_gpa": 5.576, "failures": [], "structure_from_the_learned_potential": {"cubic_cell_side_angstrom": 14.349, "positions_angstrom": {"As": [[9.283, 0.844, 13.444], [7.799, 3.599, 1.186], [8.848, 9.769, 1.545], [10.634, 14.279, 2.851], [1.179, 0.037, 7.819], [7.867, 4.821, 13.398], [7.922, 7.913, 11.292], [0.638, 4.108, 13.777], [7.422, 11.483, 6.8], [4.112, 6.974, 8.938], [10.483, 12.093, 5.32], [10.424, 7.467, 8.276], [13.271, 14.181, 5.165], [5.632, 6.74, 11.477], [4.169, 4.951, 7.485], [12.474, 10.75, 7.466], [13.129, 8.071, 10.866], [2.295, 7.023, 12.335], [1.034, 9.169, 5.054], [1.627, 5.84, 3.041], [11.134, 4.471, 8.57], [3.387, 3.03, 1.266], [6.312, 12.8, 13.606], [2.672, 12.352, 13.479], [5.4, 9.918, 9.358], [11.879, 4.811, 12.481], [11.869, 9.939, 13.926], [13.729, 5.69, 11.127], [7.416, 3.273, 7.609], [5.723, 8.953, 1.82], [12.184, 4.951, 1.807], [8.637, 5.572, 2.526], [11.245, 5.315, 5.418], [2.879, 0.623, 10.848], [3.628, 3.132, 5.158], [2.135, 12.948, 2.859], [3.993, 12.291, 7.007], [2.276, 9.395, 2.096], [5.721, 4.27, 4.411], [10.033, 13.18, 8.779], [0.678, 8.223, 8.393], [5.535, 1.889, 13.039], [11.914, 13.393, 11.839], [9.855, 1.217, 9.444]], "Se": [[2.864, 7.732, 4.058], [3.431, 11.002, 3.496], [1.34, 14.106, 12.537], [12.406, 12.977, 8.47], [0.226, 10.567, 8.651], [0.213, 1.562, 6.222], [7.567, 8.047, 0.413], [6.879, 11.147, 1.76], [3.695, 5.346, 1.928], [9.805, 4.016, 4.008], [13.069, 11.363, 12.375], [10.58, 9.862, 8.738], [12.844, 6.163, 3.792], [11.332, 8.082, 12.453], [4.196, 8.515, 12.227], [5.648, 5.697, 13.659], [9.92, 2.598, 0.645], [9.765, 12.569, 11.126], [5.823, 12.823, 5.553], [2.407, 5.88, 10.178], [1.11, 1.692, 9.584], [10.266, 4.298, 10.798], [4.323, 13.539, 0.471], [7.631, 1.043, 8.483], [9.901, 7.282, 5.905], [13.826, 6.063, 0.376], [6.323, 8.231, 3.888], [5.422, 3.573, 8.972], [8.152, 6.99, 9.033], [7.306, 10.195, 10.811], [9.676, 10.888, 13.923], [5.025, 12.282, 9.213], [13.155, 2.786, 12.981], [11.163, 2.198, 7.706], [6.186, 9.47, 7.097], [11.373, 14.109, 14.077], [12.762, 1.086, 3.213], [3.482, 0.279, 7.125], [1.625, 4.441, 4.956], [7.683, 14.222, 0.662], [0.619, 12.492, 4.666], [13.888, 7.758, 6.282], [1.06, 11.842, 0.894], [2.896, 8.604, 7.575], [6.671, 2.316, 5.536], [1.002, 2.76, 1.387], [7.356, 3.01, 11.91], [3.854, 1.71, 3.207], [8.666, 10.587, 4.966], [14.328, 9.276, 2.901], [0.807, 8.89, 11.986], [11.345, 11.976, 3.07], [5.905, 5.91, 6.15], [10.418, 6.424, 1.114], [3.539, 2.702, 11.882], [13.501, 4.802, 8.942], [9.542, 14.31, 5.036], [6.024, 14.333, 11.691]]}}, "structure_relaxed_by_dft": {"cubic_cell_side_angstrom": 14.384, "positions_angstrom": {"As": [[9.265, 0.723, 13.564], [7.799, 3.542, 1.169], [8.876, 9.745, 1.495], [10.785, 14.312, 2.733], [1.208, 0.08, 7.839], [7.936, 4.774, 13.408], [7.954, 7.95, 11.321], [0.648, 3.953, 13.815], [7.403, 11.54, 6.844], [4.119, 7.03, 8.977], [10.426, 12.4, 5.425], [10.5, 7.553, 8.369], [13.348, 14.283, 5.174], [5.697, 6.671, 11.443], [4.042, 5.043, 7.471], [12.392, 10.798, 7.529], [13.197, 8.021, 10.894], [2.324, 6.981, 12.358], [1.122, 9.159, 5.154], [1.645, 5.983, 3.03], [11.151, 4.563, 8.579], [3.439, 2.978, 1.234], [6.244, 12.801, 13.753], [2.741, 12.402, 13.601], [5.416, 9.945, 9.357], [11.945, 4.76, 12.525], [11.782, 9.966, 13.886], [13.806, 5.616, 11.156], [7.344, 3.382, 7.608], [5.918, 8.65, 2.103], [12.173, 4.87, 1.92], [8.639, 5.609, 2.443], [11.242, 5.392, 5.454], [2.904, 0.597, 10.883], [3.593, 3.191, 5.135], [2.137, 13.011, 2.848], [3.997, 12.38, 7.026], [2.252, 9.491, 2.137], [5.636, 4.397, 4.365], [10.03, 13.329, 8.716], [0.643, 8.278, 8.469], [5.615, 1.904, 13.042], [11.909, 13.401, 11.803], [9.891, 1.322, 9.407]], "Se": [[2.978, 7.837, 4.088], [3.453, 11.077, 3.533], [1.355, 14.038, 12.529], [12.402, 13.047, 8.512], [0.148, 10.625, 8.665], [0.243, 1.631, 6.262], [7.633, 7.941, 0.42], [6.806, 10.957, 1.834], [3.608, 5.345, 1.78], [9.8, 4.106, 4.045], [13.015, 11.328, 12.293], [10.577, 9.93, 8.907], [12.767, 6.293, 3.783], [11.398, 7.982, 12.496], [4.223, 8.458, 12.169], [5.709, 5.628, 13.64], [9.926, 2.512, 0.697], [9.732, 12.659, 11.044], [5.846, 12.904, 5.564], [2.391, 5.902, 10.172], [1.093, 1.663, 9.676], [10.305, 4.338, 10.829], [4.307, 13.698, 0.566], [7.594, 1.179, 8.574], [10.006, 7.426, 5.988], [13.848, 5.875, 0.44], [7.02, 8.097, 4.036], [5.312, 3.594, 8.912], [8.206, 7.046, 9.076], [7.331, 10.222, 10.824], [9.553, 10.822, 13.805], [5.05, 12.328, 9.22], [13.198, 2.678, 12.944], [10.976, 2.358, 7.545], [6.18, 9.508, 7.079], [11.394, 14.044, 14.074], [12.884, 1.135, 3.203], [3.519, 0.338, 7.203], [1.501, 4.381, 4.752], [7.729, 14.094, 0.794], [0.698, 12.6, 4.724], [14.018, 7.692, 6.324], [1.055, 11.845, 0.91], [2.879, 8.746, 7.725], [6.598, 2.429, 5.513], [1.085, 2.531, 1.315], [7.428, 2.996, 11.863], [3.948, 1.727, 3.235], [8.716, 10.789, 4.99], [0.002, 9.345, 3.015], [0.805, 8.876, 12.037], [11.461, 12.041, 3.268], [5.709, 6.08, 6.071], [10.467, 6.322, 1.024], [3.571, 2.668, 11.923], [13.526, 4.667, 9.002], [9.482, 0.17, 4.748], [6.035, 14.283, 11.804]]}}, "run_times": ["melt and quench on a learned NEP in LAMMPS, and an anneal on PET-MAD-S 1.6, 6 runs (98 to 102 atoms): 964 to 1,169 s each on 4 vCPUs (AMD EPYC).", "r²SCAN+rVV10 relaxation in VASP, 6 runs (98 to 102 atoms): 335 to 1,030 s each on 16 vCPUs (AMD EPYC).", "r²SCAN response to a field in VASP, 3 runs (98 to 102 atoms): 1,243 to 3,345 s each on 16 vCPUs (AMD EPYC, Intel Xeon).", "r²SCAN+rVV10 elastic constants in VASP, 6 runs (98 to 102 atoms): 790 to 1,430 s each on 16 vCPUs (AMD EPYC).", "HSE06 levels in VASP, 4 runs (98 to 102 atoms): 122 to 321 s each on 16 vCPUs (AMD EPYC, Intel Xeon).", "r²SCAN optical spectrum in VASP, 4 runs (98 to 102 atoms): 360 to 776 s each on 16 vCPUs (AMD EPYC, Intel Xeon).", "r²SCAN+rVV10 force constants in VASP, 2 runs (102 atoms): 478 to 684 s each on 16 vCPUs (AMD EPYC).", "r²SCAN response to a field in VASP, with no result: 205 s on 16 vCPUs (AMD EPYC)."]}